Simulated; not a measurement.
{"formula": "CoF2", "space_group": "P4_2/mnm", "property": "the elastic constants, and the bulk, shear and Young's moduli", "method": {"name": "small strains, starting from the crystal as relaxed in vdW-DF2", "program": "VASP 6.6.1", "run_in": "vdW-DF2", "as_run": ["VASP strained the relaxed crystal, in vdW-DF2."], "in_general": "The cell is strained slightly along each independent direction, its atoms are relaxed, and the elastic constants are read from the stresses, in the ground state's own method and magnetic order. The moduli are Hill's means for a dense polycrystal at 0 K. They say how a perfect crystal gives at first, and nothing of when it yields or breaks. Our DFT code, VASP or ABINIT gives the forces and stresses, and our own scripts fit the constants to them. Outside our DFT code they also relax the atoms, and they correct VASP's stress for its cutoff."}, "notes": ["VASP strained the relaxed crystal, in vdW-DF2."], "caution": "Some of these results are doubtful; see the notes after them.", "values": {"bulk_modulus_in_GPa": 100, "shear_modulus_in_GPa": 33, "Young's_modulus_in_GPa": 90}, "structure": {"cell": {"a": 4.781, "c": 3.28}, "sites": [["Co", "2a", 0, 0, 0], ["F", "4f", 0.303, 0.303, 0]], "relaxed_in": "vdW-DF2", "starting_structure": "a measured one from the Crystallography Open Database"}, "notes_on_the_results": {"notes": ["Elastic constants in GPa (atoms relaxed under strains of about 1%, x along a and y in the plane of a and b): C₁₁ = 117, C₁₂ = 92.2, C₁₃ = 78.9, C₃₃ = 177, C₄₄ = 32.3, C₆₆ = 76.1.", "A polycrystal, by Hill's mean: bulk modulus 100 GPa, shear modulus 33.2 GPa, Young's modulus 89.8 GPa, Poisson's ratio 0.35. The crystal is so anisotropic that the mean is only a rough guide, since Reuss's and Voigt's bounds put the shear modulus between 27.6 and 38.8 GPa."]}, "run_times": {"this_calculation": ["The learned potential PET-OMat, finite-difference Hessian to precondition DFT's relaxation, 5 runs (6 atoms): 13 to 14 s each on 4 vCPUs (AMD EPYC), summing to 67 s.", "VASP, vdW-DF2 relaxation in a fixed cell for the elastic constants, 5 runs (6 atoms, 648 k-points, spin-polarised): from 89 s to 6.4 min (both of those: 2 steps) on 16 vCPUs, summing to 17 min.", "Together these used 4.7 vCPU-hours."]}}